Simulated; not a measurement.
{"formula": "ZrFeP", "space_group": "Pnma", "property": "surface energy and work function", "of": {"face": "(1 0 1)", "termination": "ZrP, with Zr at 0.29 Å beneath it as cut"}, "method": {"name": "r²SCAN on a slab", "program": "dft", "known_error": "In our r²SCAN tests on four faces of Fe and Ni, work functions were 0.25 to 1.0 eV too low, and Fe's mean surface energy matched measurement; other magnets' are untested."}, "notes": ["The slab was started in the crystal's magnetic order, and no other was tried at the face.", "The surface stress is rough: in our test on one face of a metal, it went from 0.8 to 1.9 N/m with the mesh and the thickness.", "The moments are sizes, for each element's outermost atoms, however deep those lie. Each is within a sphere whose radius is about 0.4 of its atom's shortest bond, so a change in that bond at the face changes the value by that alone.", "The cut breaks 16.8 Zr–Fe (2.93 to 3.11 Å), 16.8 Zr–P (2.66 to 2.73 Å), 16.8 Zr–Zr (3.20 to 3.41 Å) and 5.6 Fe–P (2.53 Å) bonds per nm², for the two new faces together.", "The slab is bare and stoichiometric. A learned potential (PET-OMat) chose its cut and starting positions, from which r²SCAN relaxed it. A reconstruction may have been missed, and no other thickness was tried.", "The remaining notes are on the crystal's structure and ground state.", "r²SCAN puts the magnetic metals Cr, Fe and Co too low in energy beside many of their compounds, so one that has been made can seem unstable, most of all where that element is among its competing phases.", "r²SCAN can give a metal moments that are too large, or that the real one lacks, and can choose the wrong order."], "structure": {"cell": {"a": 6.412, "b": 3.598, "c": 7.571}, "sites": [["Zr", "4c", 0.0304, 0.25, 0.173], ["Fe", "4c", 0.1326, 0.25, 0.5625], ["P", "4c", 0.2699, 0.25, 0.8754]], "relaxed_in": "r²SCAN", "starting_structure": "a calculated one from the Materials Project", "slab": {"atoms": 36, "thickness_A": 14.7, "surface_cell": {"a": 3.6, "b": 9.92, "gamma": 90.0}}}, "values": {"surface_energy_J_per_m2": 2.05, "work_function_eV": 3.41, "tensile_surface_stress_averaged_over_directions_N_per_m": 1.4, "outer_atoms_move_out_from_slab_middle_A": {"Zr": -0.12, "P": 0.06}, "moment_within_spheres_of_topmost_atoms_μB": {"Fe": 2.45}, "their_moment_within_spheres_in_the_crystal_μB": {"Fe": 2.31}}, "ground_state": {"method": "r²SCAN", "program": "dft", "energy_above_hull_meV_per_atom": 22, "magnetic_order": "antiferromagnetic"}, "run_times": {"this_property": ["The learned potential PET-OMat, first guess at the structure, which DFT may not use (12 atoms): 12 s on 4 vCPUs (Intel Xeon).", "The learned potential PET-OMat, screening and relaxations of candidate slabs, 3 runs (at most 96 atoms): from 32 s (1 face) to 2.1 min (13 faces) on 16 vCPUs (Intel Xeon), summing to 3.2 min.", "r²SCAN relaxation in a fixed cell, 4 runs (spin-polarised, cell with vacuum): from 61 s (24 atoms, 66 k-points, 6 steps) to 6.1 min (48 atoms, 33 k-points, 6 steps) on 16 vCPUs (AMD EPYC), summing to 12 min.", "r²SCAN single point, 8 runs (spin-polarised): from 55 s (12 atoms, 1,344 k-points) to 6.2 min (48 atoms, 64 k-points, cell with vacuum) on 16 vCPUs (AMD EPYC), summing to 16 min.", "Together these used 8.3 vCPU-hours.", "These runs were for 4 cuts of its faces together."]}}